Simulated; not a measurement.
{"material": "amorphous Si₇₀Mg₃₀ oxynitride with 31% N", "nominal_atomic_percent": {"Mg": 12.14, "N": 18.46, "O": 41.09, "Si": 28.32}, "how_its_cells_were_made": "The learned potential PET-MAD-S 1.6 cooled 6 melts of about 98 atoms (starting temperature 3400 to 4000 K) at 75 to 88 K/ps, with its pressure corrected to DFT's, to 45% of their starting temperature, and then to 300 K in a few ps. VASP, in r²SCAN+rVV10 without spin, then relaxed each glass's atoms and volume at 0 K. Springs kept the hot anions from pairing. So fast a quench leaves more disorder than a real glass has, and the composition may really crystallise or unmix.", "cells": 6, "density": {"method": "The volume that VASP's r²SCAN+rVV10 gave after the learned potential's quench.", "known_error": "It was 4% from the measured density (root mean square) in 45 oxide glasses and dense films.", "g_per_cm3": 2.8}, "thermal_conductivity": {"method": "Calculated by the harmonic theory of Allen and Feldman, in r²SCAN+rVV10 without spin, by our plane-wave PAW DFT code. That relaxed each cell's atoms again at its volume, to 0.003 eV/Å, and found its force constants by perturbation theory, at 500 eV and Γ. They were interpolated to 4×4×4 wavevectors, with the long-ranged forces of the Born charges. A mode's diffusivity sums its couplings to the others by the heat flux, and we gave that sum's delta function a Gaussian's standard deviation of 1.5 to 1.6 meV, which is four spacings of the lower half of the modes. The modes have Bose–Einstein statistics, and the structure is frozen at every temperature. Anharmonicity, the long free paths of sound waves, any electrons' heat and a film's interfaces are left out.", "known_error": "It usually reads low, and it failed its check on films. For about 55 bulk oxide glasses at room temperature, it gave a median 0.8 of the measured value, and 0.65 to 1.1 for eight in ten. About a quarter of those were measured as diffusivities, which we multiplied by our own heat capacities. For 19 oxide and nitride films the median was 0.8 too, but that range was 0.5 to 1.6, and it predicted the changes between one laboratory's films no better than assuming none. In–Zn and In–Ga–Zn oxides read 0.45 to 0.75, and no oxide of Hf or Zr could be checked. Other temperatures are nearly unchecked, and the cold values can be much lower still, as Si₃N₄'s was at 100 K.", "numerical_tests": "In tests on three to fourteen oxide cells each, other k-points, a higher cutoff or HSE06 moved the value at 300 K by under 2%. Twice the atoms moved Al₂O₃'s by 2%, and SiO₂'s by −1 ± 8%. VASP's force constants, with our own sum, agreed within 3% in two cells.", "at_300_k_w_per_m_k": 1.11, "its_standard_error_over_the_cells": 0.02, "by_cell_at_300_k_w_per_m_k": {"1": 1.09, "2": 1.11, "3": 1.06, "4": 1.17, "5": 1.13, "6": 1.13}, "thermal_diffusivity_at_300_k_mm2_per_s": 0.523, "by_temperature_w_per_m_k": {"100 K": 0.487, "150 K": 0.729, "200 K": 0.901, "250 K": 1.02, "300 K": 1.11, "400 K": 1.24, "500 K": 1.31, "600 K": 1.35}}, "minimum_thermal_conductivity": {"method": "Cahill and Pohl's formula, for comparison, with the speeds of sound from Voigt's averages of VASP's r²SCAN+rVV10 elastic constants. For those a learned potential proposed how the ions follow a strain.", "known_error": "For about 75 oxides and nitrides, the value at 300 K was a median 1.0 times the measured one, and 0.7 to 1.6 for eight in ten. Such cells' Young's moduli average about a fifth under the measured ones, so the speeds are probably a tenth low.", "longitudinal_and_transverse_speeds_km_per_s": [7.46, 4.19], "at_300_k_w_per_m_k": 1.3, "at_high_temperature_w_per_m_k": 1.7}, "thermodynamics": {"method": "Our harmonic sums over the same r²SCAN+rVV10 modes of our DFT code, at constant volume.", "known_error": "They weren't checked against measurements. They leave out anharmonicity, expansion, the glass transition and the configurational entropy.", "heat_capacity_j_per_g_k": {"100 K": 0.242, "150 K": 0.407, "200 K": 0.549, "250 K": 0.666, "300 K": 0.762, "400 K": 0.904, "500 K": 0.997, "600 K": 1.06}, "vibrational_entropy_at_300_k_j_per_k_and_mole_of_atoms": 13.4, "zero_point_energy_mev_per_atom": 98.8}, "vibrations": {"method": "Our sums over the same harmonic r²SCAN+rVV10 modes and Allen–Feldman diffusivities of our DFT code, with the cells pooled. A participation ratio is 1 where all atoms share a mode's energy equally.", "known_error": "They weren't checked against measurements. In four cells of various glasses, VASP's wavenumbers agreed within about 5 cm⁻¹ (root mean square). So small a cell describes the lowest band poorly, and overstates a localised mode's participation ratio.", "columns": ["per cent of the modes", "their mean diffusivity in mm²/s", "per cent of the conductivity at 300 K", "their mean participation ratio at Γ", "per cent of the infrared intensity at Γ, by the Born charges of every cell"], "by_wavenumber_per_cm": {"0 to 100": [3.3, 1.119, 11.2, 0.33, 0.4], "100 to 200": [11.5, 0.734, 25.2, 0.42, 1.6], "200 to 300": [13.7, 0.612, 23.2, 0.43, 3.1], "300 to 400": [14.0, 0.525, 18.2, 0.48, 5.3], "400 to 500": [12.2, 0.419, 11.0, 0.47, 9.6], "500 to 600": [8.7, 0.297, 4.7, 0.38, 6.9], "600 to 700": [6.6, 0.229, 2.2, 0.3, 5.1], "700 to 800": [6.1, 0.187, 1.3, 0.26, 8.9], "800 to 900": [6.4, 0.16, 0.9, 0.19, 16.4], "900 to 1000": [6.8, 0.194, 0.9, 0.17, 20.2], "1000 to 1100": [6.1, 0.223, 0.7, 0.17, 13.6], "1100 to 1200": [3.6, 0.22, 0.3, 0.1, 7.0], "1200 to 1300": [1.0, 0.11, 0.0, 0.03, 2.0]}}, "dielectric_response": {"method": "Perturbation theory in r²SCAN+rVV10 by our DFT code, on a shifted 2×2×2 mesh, with the ions' part from the harmonic modes at Γ. One soft mode can dominate that part in a cell, so these are medians over every cell.", "known_error": "These weren't themselves checked against measurements. In 356 oxide cells both constants were a median 2% above those of a method in VASP, whose static constant erred by about 25% against measured oxides. That one was 1.6 to 1.8 times too high for five of nine films with much La or Zr, and only 0.4 to 0.6 of the four highest measured constants, those of Nb₂O₅, SrTa₂O₆, LaLuO₃ and a bismuth borate.", "electronic_dielectric_constant": 2.93, "static_dielectric_constant": 8.25, "mean_born_charges_e": {"Mg": 2.07, "N": -2.13, "O": -1.82, "Si": 3.14}}, "run_times": ["r²SCAN+rVV10 relaxation, perturbation theory with a field and Allen–Feldman sums in our DFT code, 6 runs (96 to 99 atoms): 346 to 409 s each on 16 vCPUs (AMD EPYC)."]}